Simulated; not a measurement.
{"material": "amorphous Ti₆₅Zr₃₅ oxide", "family": "optical oxide films and glasses", "design": {"base": "Ti", "second": "Zr", "second_percent": 35, "third": null, "third_percent": 0, "fourth": null, "fourth_percent": 0}, "nominal_atomic_percent": {"O": 66.67, "Ti": 21.67, "Zr": 11.67}, "method": "One cell of this glass, which learned potentials quenched from the melt and DFT then relaxed. One cell's values scatter about the glass's. Springs kept the hot anions from pairing. So fast a quench leaves more disorder than a real glass has, and the composition may really crystallise or unmix. VASP then calculated the cells in r²SCAN+rVV10 at one k-point, without spin. A cell counts as relaxed if no force is over 0.15 eV/Å. A learned potential proposes how the ions follow a strain or a field, and directions in which it slides are pinned. That can leave one cell's modulus a fifth too high. The moduli are Voigt's averages, an upper bound. Neighbours are counted within 1.32 times the cation's usual distance to its three nearest anions, and their means are over the cations. The mean bond length averages each kind of bond's median. The formation energy is from the elements' crystals and molecules, whose runs had their own cutoff and k-meshes, with no correction. The electrons' responses are plain r²SCAN's. The spectrum is of independent electrons on a finer mesh, with the empty bands raised by HSE06's shift. Tauc's line is fitted where α is 30,000 to 200,000 per cm, and no gap is given where it ends well below the cells' lowest transitions. The index is at 633 nm, from ε∞ in a finite field, with that spectrum's dispersion.", "check_against_measurements": {"summary": "Against measurements on dense films and bulk glasses of oxides and oxynitrides, this method's mean error, and its root-mean-square error in a change, were: density 1% low and 5% (45 cases); Young's modulus 18% low and 21% (29 cases); index 1% high and 3% (34 cases); dielectric constant κ 3% low and 37% (76 cases); Tauc gap 13% low and 23% (31 cases, and 1 with no value). Over amorphous materials of all sorts, they were 1% high and 2% for 50 bond lengths, and 1% high and 13% for 53 coordination numbers. No formation energy or thermal conductivity was compared.", "properties": {"density": {"bar": "met", "least_change_taken_as_resolved": "12%"}, "Young's modulus": {"bar": "missed, with an error in a change of 21% (23% among films), against a bar of 11% and 64% for predicting no change", "least_change_taken_as_resolved": "26%"}, "refractive index": {"bar": "missed, with an error in a change of 4.1% among films, against a bar of 3.5% and 19% for predicting no change", "least_change_taken_as_resolved": "7%"}, "dielectric constant κ": {"bar": "missed, with an error in a change of 37% (45% among films), against a bar of 15% and 90% for predicting no change", "least_change_taken_as_resolved": "57%"}, "Tauc gap": {"bar": "missed, with an error in a change of 23%, against a bar of 9% and 39% for predicting no change", "least_change_taken_as_resolved": "26%"}, "mean bond length": {"bar": "missed, with an error in a change of 2.7% among films, against a bar of 2% and 22% for predicting no change", "least_change_taken_as_resolved": "4%"}, "mean coordination number": {"bar": "missed, with an error in a change of 13% (15% among films), against a bar of 10% and 69% for predicting no change", "least_change_taken_as_resolved": "17%"}}}, "known_limit": "In the comparison with measurements, five of nine films with much La or Zr had a calculated κ of 1.6 to 1.8 times the measured one, though two of LaLuO₃ had a third too little. So a rise in κ that comes from adding either may not be real.", "atoms_in_the_cell": {"O": 68, "Ti": 22, "Zr": 12}, "density_g_per_cm3": 4.579, "youngs_modulus_gpa": 117.977, "mean_coordination": 6.029, "mean_bond_length_angstrom": 2.024, "formation_energy_ev_per_atom": -3.436, "static_dielectric_constant": 31.474, "refractive_index": 2.356, "tauc_gap_ev": 4.161, "bulk_modulus_gpa": 114.728, "shear_modulus_gpa": 44.399, "electronic_dielectric_constant": 5.262, "hse06_gap_between_levels_at_gamma_ev": 4.191, "failures": [], "structure_from_the_learned_potential": {"cubic_cell_side_angstrom": 10.558, "positions_angstrom": {"O": [[10.373, 9.56, 7.352], [8.317, 6.759, 1.285], [2.698, 8.787, 0.216], [0.985, 0.138, 5.278], [7.719, 8.919, 7.328], [0.389, 7.625, 1.077], [2.266, 4.24, 1.519], [7.295, 8.215, 3.082], [4.149, 0.327, 10.292], [10.373, 6.942, 3.571], [6.571, 9.597, 10.366], [8.958, 1.378, 6.171], [8.419, 2.219, 1.14], [2.34, 6.026, 10.074], [7.911, 6.062, 4.374], [7.84, 2.963, 7.818], [3.01, 3.54, 6.258], [6.412, 0.752, 7.057], [0.255, 0.126, 0.33], [4.834, 5.17, 0.723], [2.523, 0.305, 1.892], [6.123, 6.492, 6.544], [4.407, 2.582, 1.693], [2.205, 8.587, 3.593], [8.31, 4.469, 9.86], [3.996, 10.298, 4.009], [5.36, 6.184, 3.414], [1.537, 10.061, 8.947], [5.074, 8.569, 1.729], [5.396, 1.695, 4.932], [3.632, 5.612, 7.535], [1.03, 6.035, 6.281], [5.097, 9.41, 8.098], [5.535, 8.777, 5.387], [0.056, 6.7, 8.887], [0.127, 10.121, 2.936], [6.213, 2.138, 10.007], [3.724, 6.859, 5.303], [9.198, 1.478, 3.487], [1.462, 4.964, 3.994], [1.022, 1.572, 7.499], [3.883, 3.424, 9.112], [2.303, 1.934, 10.011], [7.7, 3.125, 4.637], [3.03, 6.494, 2.397], [8.513, 9.99, 1.571], [1.224, 4.005, 8.378], [5.985, 4.832, 8.983], [9.244, 4.709, 6.806], [9.416, 8.873, 9.596], [3.385, 1.045, 7.301], [4.765, 7.173, 9.212], [0.347, 3.292, 5.474], [8.315, 0.669, 9.068], [8.846, 9.331, 4.635], [3.062, 9.322, 6.362], [5.97, 0.56, 2.472], [9.976, 2.457, 9.449], [6.013, 3.904, 6.424], [9.165, 7.146, 6.217], [3.987, 3.964, 3.935], [2.277, 7.677, 8.16], [9.679, 4.417, 3.141], [0.426, 2.323, 1.627], [7.057, 4.348, 2.269], [2.594, 1.778, 3.921], [8.119, 6.758, 8.77], [10.501, 5.084, 0.564]], "Ti": [[4.487, 1.512, 3.304], [9.066, 6.046, 10.294], [2.626, 2.624, 7.897], [6.699, 9.667, 1.78], [1.976, 10.345, 3.59], [8.388, 3.238, 2.933], [7.089, 6.074, 2.742], [10.081, 10.404, 9.163], [2.193, 0.149, 0.151], [2.001, 3.354, 4.677], [4.419, 5.319, 9.502], [7.014, 2.358, 6.097], [1.519, 7.58, 9.996], [9.416, 7.916, 7.842], [9.814, 0.969, 1.754], [1.679, 5.851, 7.842], [9.725, 0.326, 4.866], [6.927, 10.089, 8.427], [3.88, 4.829, 2.2], [4.483, 2.138, 10.465], [1.669, 10.319, 7.115], [8.016, 2.543, 9.88]], "Zr": [[4.194, 7.683, 7.18], [4.552, 5.012, 5.595], [1.036, 5.901, 2.185], [7.429, 7.911, 5.303], [4.686, 8.85, 10.276], [10.068, 5.397, 5.012], [7.369, 5.155, 7.665], [0.937, 3.385, 0.043], [9.495, 8.407, 2.496], [4.723, 0.046, 6.068], [9.943, 2.864, 7.33], [4.095, 7.991, 3.594]]}}, "structure_relaxed_by_dft": {"cubic_cell_side_angstrom": 10.548, "positions_angstrom": {"O": [[10.358, 9.526, 7.354], [8.305, 6.767, 1.283], [2.708, 8.761, 0.216], [0.986, 0.125, 5.287], [7.709, 8.914, 7.31], [0.384, 7.626, 1.066], [2.264, 4.239, 1.545], [7.288, 8.208, 3.082], [4.139, 0.322, 10.278], [10.342, 6.945, 3.567], [6.576, 9.604, 10.36], [8.939, 1.367, 6.162], [8.406, 2.224, 1.146], [2.323, 5.963, 10.057], [7.88, 6.041, 4.367], [7.823, 2.963, 7.815], [2.982, 3.535, 6.249], [6.418, 0.758, 7.066], [0.247, 0.107, 0.328], [4.836, 5.163, 0.722], [2.513, 0.3, 1.882], [6.113, 6.492, 6.54], [4.4, 2.567, 1.69], [2.192, 8.573, 3.592], [8.282, 4.482, 9.879], [3.986, 10.297, 4.017], [5.333, 6.176, 3.375], [1.528, 9.998, 8.942], [5.073, 8.559, 1.725], [5.415, 1.694, 4.938], [3.64, 5.596, 7.531], [1.025, 6.043, 6.262], [5.117, 9.402, 8.094], [5.52, 8.761, 5.381], [0.058, 6.713, 8.872], [0.131, 10.127, 2.936], [6.213, 2.114, 9.994], [3.721, 6.843, 5.297], [9.213, 1.499, 3.482], [1.461, 4.969, 4.005], [1.019, 1.552, 7.523], [3.864, 3.42, 9.119], [2.28, 1.908, 9.96], [7.721, 3.135, 4.639], [3.016, 6.493, 2.39], [8.5, 10.0, 1.591], [1.23, 4.001, 8.356], [5.985, 4.796, 8.962], [9.244, 4.703, 6.821], [9.337, 8.853, 9.593], [3.382, 1.043, 7.277], [4.78, 7.154, 9.204], [0.337, 3.268, 5.469], [8.341, 0.687, 9.051], [8.825, 9.338, 4.639], [3.066, 9.299, 6.383], [5.952, 0.559, 2.487], [9.958, 2.529, 9.448], [6.02, 3.908, 6.397], [9.135, 7.124, 6.21], [3.995, 3.93, 3.925], [2.296, 7.645, 8.157], [9.675, 4.416, 3.126], [0.434, 2.334, 1.573], [7.031, 4.346, 2.268], [2.587, 1.771, 3.916], [8.106, 6.749, 8.759], [10.48, 5.093, 0.571]], "Ti": [[4.477, 1.536, 3.313], [9.051, 6.063, 10.286], [2.612, 2.604, 7.899], [6.687, 9.662, 1.792], [1.972, 10.335, 3.579], [8.373, 3.249, 2.926], [7.069, 6.073, 2.728], [10.064, 10.36, 9.165], [2.185, 0.138, 0.135], [1.974, 3.346, 4.666], [4.432, 5.305, 9.487], [7.005, 2.35, 6.087], [1.544, 7.551, 9.978], [9.388, 7.909, 7.824], [9.816, 0.992, 1.75], [1.686, 5.845, 7.82], [9.715, 0.332, 4.853], [6.944, 10.094, 8.43], [3.896, 4.835, 2.208], [4.491, 2.131, 10.451], [1.67, 10.298, 7.1], [8.019, 2.576, 9.872]], "Zr": [[4.231, 7.669, 7.164], [4.525, 4.985, 5.603], [1.029, 5.904, 2.198], [7.416, 7.907, 5.281], [4.696, 8.842, 10.259], [10.045, 5.396, 5.011], [7.364, 5.151, 7.638], [0.99, 3.446, 0.022], [9.502, 8.411, 2.472], [4.733, 0.038, 6.072], [9.922, 2.849, 7.333], [4.084, 7.982, 3.593]]}}, "run_times": ["melt and quench on the learned potential PET-MAD-S 1.6 (with VASP's single points, to correct its pressure), 6 runs (99 to 102 atoms): 3,417 to 8,942 s each on 4 vCPUs (AMD EPYC, Intel Xeon).", "r²SCAN+rVV10 relaxation in VASP, 6 runs (99 to 102 atoms): 613 to 14,910 s each on 16 vCPUs (AMD EPYC).", "r²SCAN response to a field in VASP, 4 runs (99 to 102 atoms): 1,017 to 1,899 s each on 16 vCPUs (AMD EPYC, Intel Xeon).", "r²SCAN+rVV10 force constants in VASP, 4 runs (99 to 102 atoms): 843 to 1,185 s each on 16 vCPUs (AMD EPYC, Intel Xeon).", "r²SCAN+rVV10 elastic constants in VASP, 5 runs (99 to 102 atoms): 1,346 to 3,847 s each on 16 vCPUs (AMD EPYC, Intel Xeon).", "HSE06 levels in VASP, 4 runs (99 to 102 atoms): 224 to 323 s each on 16 vCPUs (AMD EPYC, Intel Xeon).", "r²SCAN optical spectrum in VASP, 4 runs (99 to 102 atoms): 672 to 997 s each on 16 vCPUs (AMD EPYC, Intel Xeon)."]}